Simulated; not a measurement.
{"formula": "K2Cr2US6", "space_group": "C2/m", "property": "magnetic ordering temperature, exchange couplings and magnons", "method": {"name": "r²SCAN fit to collinear orders' energies, with a classical Monte Carlo", "program": "The DFT code and UppASD 6.0.2", "known_error": "On insulators in our tests, it came within a quarter of the measured ordering temperature for 8 of 17, and was mostly too high."}, "notes": ["These values belong to the calculated collinear order, which may well not be the real one, and another order would have others.", "The couplings are from the energies of collinear orders, with the relaxed crystal held. 20 runs were made, in cells of up to 22 atoms. The k-meshes have 36 to 80 points.", "The Curie–Weiss temperature is much rougher than an ordering temperature, and can have the wrong sign where couplings compete.", "For Cr, Mn, Fe and Ni, r²SCAN's couplings are about 1.2 to 2.2 times too strong (judging by Alaei et al., arXiv:2504.15764). Classical spins order too low, which partly hides that in the temperature.", "The remaining notes are on the crystal's structure and ground state.", "A partly filled 5f shell has several states in r²SCAN, and a calculation can end in one that is up to 0.1 eV per atom above the lowest, with another gap and another ranking of the magnetic orders.", "The ground state's moments on uranium are the spins alone, without the orbital moments that spin–orbit coupling brings. The real moments on uranium, and their order, may be quite different, or they may vanish.", "r²SCAN puts the filled 5f levels of uranium too high and the empty ones too low, so the real gap may be much wider than r²SCAN's.", "The ground state's two gaps alone don't show whether spin–orbit coupling has inverted the bands.", "r²SCAN can choose the wrong magnetic order, or give one to a crystal that really has none."], "caution": "Some of these results are doubtful; see the notes after them.", "values": {"curie_temperature_K": null}, "structure": {"cell": {"a": 6.301, "b": 11.173, "c": 7.761, "beta": 105.26}, "sites": [["K", "4g", 0, 0.1615, 0], ["Cr", "4h", 0, 0.3333, 0.5], ["U", "2c", 0, 0, 0.5], ["S", "4i", 0.3027, 0, 0.314], ["S", "8j", 0.2372, 0.1812, 0.6835]], "relaxed_in": "r²SCAN", "starting_structure": "a calculated one from the Alexandria database"}, "ground_state": {"method": "r²SCAN", "program": "dft", "energy_above_hull_meV_per_atom": 19, "magnetic_order": "ferromagnetic", "kind_of_order_is_decided_in_this_method": false}, "notes_on_the_results": {"notes": ["The fit is too poor for any of the figures below to be given as a value. Such a misfit comes from couplings of more than two spins, from orbitals that are filled differently in different orders, or from longer couplings than could be fitted.", "They are fitted to E = −Σ J e·e over pairs of unit vectors, so a positive J favours parallel spins. There are 8 couplings, out to 7.8 Å, which take in those of longer bonds. Of the couplings, 4 are too small to tell from none, and taken as none. The fit has no separate term for 5 bonds within that reach, the shortest at 6.41 Å, so their couplings are either missing or taken in by others. The fit misses the energies by 4.3 meV per spin, where those energies span 63 meV per spin. The spins are Cr 3.0 and U 2.0 μB, by the orders' net moments. Spin–orbit coupling is left out, and the functional describes the f moments of U badly, so what follows may be far from the truth.", "The chief couplings in meV, each with the first atom's number of such neighbours: Cr–Cr +4.2 (2 at 3.66 Å), +7.7 (1 at 3.73 Å); Cr–U +15.7 (2 at 3.66 Å), +8.9 (1 at 3.72 Å).", "All of one atom's couplings add up to: Cr +56.3, U +80.4 meV.", "In the model this order is stable against every small turn, so no spiral, canting or other order lies lower.", "In a classical Monte Carlo (UppASD) it orders at 114 K, against 253 K in mean field. In one direction its order has next to no stiffness, since its layers or chains are hardly coupled or since couplings cancel, and a lone layer or chain of such spins never quite orders. So the Monte Carlo's figure is only an estimate: the temperature at which the order spreads across the finite sample that was simulated, or across one of its layers. Whether and where the real crystal orders would depend on its anisotropy and on quantum fluctuations, which are left out. The Curie–Weiss temperature is +220 K for these classical spins.", "Magnons, by UppASD's linear spin-wave theory without anisotropy: their band is 107 meV wide, and some spins twist almost freely, at least in one direction, so no stiffness is given for the long waves.", "With the same couplings, quantum spins that all had one S would have mean-field and Curie–Weiss temperatures (S + 1)/S times as large as these classical ones. But the model's moments differ in size, and if the real spins do too, no such factor holds.", "The remaining notes are on the crystal's structure and ground state.", "The magnetic order is undecided, since the lowest states are too close to rank with confidence."]}, "run_times": {"this_property": ["r²SCAN single point, 17 runs (22 atoms, spin-polarised): from 16 s (36 k-points) to 76 s (45 k-points) on 16 vCPUs (Intel Xeon), summing to 12 min.", "r²SCAN single point, 3 runs (11 atoms, 80 k-points, spin-polarised): 43 to 77 s each on 4 vCPUs (Intel Xeon), summing to 2.8 min.", "UppASD, classical Heisenberg Monte Carlo temperature scan with the model's ground state and spin waves (3 spins and 9 couplings per cell, supercells of some thousands of spins): 36 s on 16 vCPUs (Intel Xeon).", "Together these used 3.5 vCPU-hours."]}}